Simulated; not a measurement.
{"formula": "TiPdZn", "space_group": "Ama2", "property": "relaxed structure and formation energy", "method": {"name": "r²SCAN", "program": "dft", "known_error": "On alloys and other crystals with few anions or none in our tests, it missed measured formation enthalpies by 0.05 eV per atom and volumes by 1.5% on average. Its competing phases and elements may have used any of our builds. Put on one zero, their energies agreed within 0.13 meV per atom in nine of ten, but about one magnetic run in fifty ended in another state."}, "notes": ["A learned potential took the relaxation's first steps, and DFT finished it. No distortion of lower symmetry was looked for, except any that an order of spins or orbitals brings, so the crystal may be unstable against one.", "The hull is built from a list of measured and predicted phases of these elements, in the same method. Most of those were relaxed by a learned potential and then loosely by DFT, which in a few left the potential's cell as it was.", "In our tests the cohesive energies of 22 transition metals missed by 0.4 eV per atom on average, and a compound carries its elements' errors in proportion.", "The states at the Fermi level are averaged over about 0.1 eV.", "The formation energy is relative to ω-Ti (lower in r²SCAN than its usual form), fcc Pd (ferromagnetic in r²SCAN, unlike the real metal; the moments lower that metal by about 10 meV per Pd atom) and hcp Zn.", "r²SCAN can give a metal moments that are too large, or that the real one lacks, and can choose the wrong order."], "caution": "Some of these results are doubtful; see the notes after them.", "structure": {"cell": {"a": 4.586, "b": 4.694, "c": 8.29}, "sites": [["Ti", "4b", 0.25, 0.2087, 0], ["Pd", "4b", 0.25, 0.1991, 0.3274], ["Zn", "4b", 0.25, 0.2027, 0.6686]], "relaxed_in": "r²SCAN", "before_relaxation": {"source": "a calculated one from the Alexandria database", "space_group": "Ama2", "cell": {"a": 4.629, "b": 4.702, "c": 8.388}, "sites": [["Ti", "4b", 0.25, 0.2189, 0], ["Pd", "4b", 0.25, 0.2089, 0.3297], ["Zn", "4b", 0.25, 0.212, 0.6676]]}}, "values": {"formation_energy_eV_per_atom": -0.503, "energy_above_hull_meV_per_atom": 21, "cohesive_energy_eV_per_atom": 3.92, "band_gap_eV": 0.0, "states_at_fermi_level_per_eV_per_atom": 0.42, "unenhanced_sommerfeld_coefficient_mJ_per_K2_per_mol_of_atoms": 0.99, "density_g_per_cm3": 8.18, "volume_Å3_per_atom": 14.87, "magnetic_order": "antiferromagnetic", "kind_of_order_is_decided_in_this_method": true, "net_moment_μB_per_formula_unit": 0.0, "dimensions_of_bonding": 3, "is_polar": true, "nearest_neighbours_Å": {"Pd–Zn": 2.68, "Ti–Zn": 2.71}, "neighbours": {"Ti": "5 Zn at 2.71 to 2.76 Å, 5 Pd (2 at 2.71, 2 at 2.74 and 1 at 2.79 Å) and 2 Ti at 3.02 Å [anticuboctahedron]", "Pd": "5 Zn (3 at 2.68, 1 at 2.71 and 1 at 2.83 Å), 5 Ti (2 at 2.71, 2 at 2.74 and 1 at 2.79 Å) and 2 Pd at 2.96 Å [anticuboctahedron]", "Zn": "5 Pd (3 at 2.68, 1 at 2.71 and 1 at 2.83 Å), 5 Ti at 2.71 to 2.76 Å and 2 Zn at 2.98 Å [anticuboctahedron]"}, "lowest_mixture_of_other_formulas": [{"formula": "TiPd2Zn", "space_group": "I4/mmm", "share_of_atoms": 0.667, "formation_energy_eV_per_atom": -0.634, "structure_is_from": "Alexandria"}, {"formula": "TiZn", "space_group": "P4/mmm", "share_of_atoms": 0.333, "formation_energy_eV_per_atom": -0.263, "structure_is_by_analogy": true}], "energy_above_that_mixture_meV_per_atom": 7}, "notes_on_the_results": {"notes": ["The crystal lies 21 meV per atom above another structure of this formula, one built by analogy with a form of TiPtAl, in space group P6_3/mmc. That structure has a formation energy of −0.524 eV per atom and 14.7 Å³ per atom, and is listed with 6 atoms in its primitive cell. On its own mesh of k-points, that structure's gap is zero in r²SCAN."]}, "run_times": {"relaxation_and_ground_state": ["The learned potential PET-MAD, first guess at the structure, which DFT may not use (6 atoms): 11 s on 4 vCPUs (AMD EPYC).", "r²SCAN single point, 5 runs (6 atoms): from 17 s (5×5×5 k-mesh, spin-polarised) to 78 s (972 k-points, spin-polarised) on 4 vCPUs (Intel Xeon), summing to 3.3 min.", "r²SCAN single point, 7 runs (spin-polarised): from 10 s (12 atoms, 280 k-points, light settings) to 56 s (12 atoms, 288 k-points, light settings) on 16 vCPUs, summing to 3.4 min.", "r²SCAN relaxation (6 atoms, 448 k-points, spin-polarised, 6 steps): 17 s on 16 vCPUs (AMD EPYC).", "r²SCAN single point (6 atoms, 560 k-points, spin-polarised, light settings): 5.1 min on 4 vCPUs (Intel Xeon).", "r²SCAN single point (12 atoms, 280 k-points, spin-polarised, light settings): 89 s on 16 vCPUs (Intel Xeon).", "r²SCAN single point with band energies (12 atoms, 486 k-points, bands at 238 k-points, spin-polarised): 44 s on 16 vCPUs (Intel Xeon).", "Together these used 2.1 vCPU-hours."]}}